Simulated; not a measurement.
{"material": "A free film of polar orthorhombic (Pca2₁) ZrO2 with (011) faces, 8 layers of cations thick, at +3% biaxial strain, with 1 × (OH⁻ added on the polarisation's positive face and H⁺ added on its negative one) in the cell", "series": ["A free film of polar orthorhombic (Pca2₁) ZrO2 with (011) faces, 8 layers of cations thick, with 1 × (OH⁻ added on the polarisation's positive face and H⁺ added on its negative one) in the cell. What changes is the strain.", "A free film of polar orthorhombic (Pca2₁) ZrO2 with (011) faces, 8 layers of cations thick, at +3% biaxial strain. What changes is what cancels the polarisation's bound charge.", "A free film of a compound in the phase polar orthorhombic (Pca2₁) with (011) faces, 8 layers of cations thick, at +3% biaxial strain, with 1 × (OH⁻ added on the polarisation's positive face and H⁺ added on its negative one) in the cell. What changes is the compound."], "method": "Plane-wave PAW DFT in VASP 6.6.1, with static nuclei and a 600 eV cutoff, on a neutral periodic film of Zr16O33H2 with 14 Å of vacuum and a dipole correction. It was cut from the crystal's r²SCAN+rVV10 structure (indexed on a cell of 5.273, 5.062 and 5.085 Å at 90.0°, 90.0° and 90.0°), with a face of 5.431 × 7.390 Å at 90.0°. Energies are on a 2×1 k-mesh that is shifted off Γ. Levels are on a 2×2 one with Γ, which can miss a band's edge, and so are HSE06's energies, as differences from r²SCAN+rVV10's. One-shot HSE06 is HSE06's energy and levels on r²SCAN+rVV10's orbitals, without self-consistency. There is no vibrational energy, substrate or electrode. The learned potential PET-MAD, with an electrostatic term of ours, relaxed 792 arrangements of a face on 1 cut of the crystal, with the inside held, and then 48 whole films. It also relaxed 6 starts made from the forms that like films take at another thickness or strain, in a smaller cell or in a like compound. With steps from PET-MAD, r²SCAN+rVV10 relaxed 4 structures, and this is the lowest that keeps the phase. The others ended +0.00, +0.04 and +0.15 eV from it. No larger cell was searched, and no other phase unless this film or a like one fell into it. Every atom was free, with no symmetry. The other functionals' values are single points on that structure and on its crystal's. By our own marks, a film keeps its phase if at most a twentieth of its middle layers' bonds break, as few are new, and as vectors they lie within 0.35 Å of the crystal's on average. A bond that moves by over 1.2 Å counts as broken.", "known_errors": ["We have no measured energy for this sort of ending.", "The crystals' ionisation energies in HSE06, one-shot or self-consistent, against 9 from photoemission on oxides and GaN: 7% off on average (our mark is 10%), and 3 are too large in size; the changes between them are 71% off (mark 50%), and 24 of 27 go the right way. This missed our marks.", "A search with twice the effort, from another seed, found a lower form, by over 0.02 J/m², in 3 of 34 films with an ending or moved ions that keep their phase. The largest gain was 0.09 J/m², or 8% of their mean surface energy.", "The records give the forms so found, but a film with no such start may have missed as much.", "With hydrogen on the faces, the levels depend on which of several nearly tied arrangements is lowest. In 33 of our first 94 watered films with several forms, those within 0.1 eV of each other differed by over 0.5 eV in the vacuum's step, and by up to 1.9 eV, or 30% of an ionisation energy.", "In PBEsol, Quantum ESPRESSO's energies for each area differ from VASP's by 1.1% on average, in 82 of our bare films.", "On average over the 319 of our bare ZrO2 films that had both, one-shot HSE06 differs from self-consistent HSE06 by 0.2% in the energy for each area, +0.05 eV (+0.6%) in the ionisation energy and +0.12 eV (+2.4%) in the gap."], "doubts": ["Some of these results are doubtful; see the notes after them."], "thickness_at_the_crystal's_density_nm": 1.4, "r²SCAN+rVV10_phase": "Of the 81 bonds that its middle has as cut, it has broken 0, and it has made 1 new. As vectors they lie 0.14 Å from the crystal's. The coordination there is 6.4. So it keeps its phase.", "energies": {"about": "The film's energy over that of its crystal under the same strain and the gases, for the area of its two faces, so it's their mean. The cell takes up 1 H2O, as free molecules at 0 K.", "excess_energy_J_per_m2": {"r²SCAN+rVV10": 1.355, "r²SCAN": 1.155, "PBEsol": 1.075, "LDA": 1.225, "one-shot HSE06": 1.082, "spread_as_percent_of_the_main_value": 21}, "the_compound's_usual_phase": "monoclinic (P2₁/c)", "the_film's_energy_over_that_phase's_crystal_and_the_gases_meV_per_cation": {"r²SCAN+rVV10": 520.7, "r²SCAN": 461.1, "PBEsol": 458.4, "LDA": 528.9, "one-shot HSE06": 463.9}, "its_own_crystal's_part_of_that_meV_per_cation": {"r²SCAN+rVV10": 96.5, "r²SCAN": 99.3, "PBEsol": 121.8, "LDA": 145.2, "one-shot HSE06": 125.2}, "energy_of_the_change_from_the_bare_film_eV": {"for": "each pair of charges", "r²SCAN+rVV10": -1.068, "r²SCAN": -0.792, "PBEsol": -0.592, "LDA": -0.977, "one-shot HSE06": -0.498, "methods_agree_on_the_sign": "yes"}}, "r²SCAN+rVV10_stress": {"about": "The film's stress beyond its crystal's, as the mean of its two faces. It's positive where a face would shrink, and x is along the cell's first axis.", "excess_stress_N_per_m": {"xx": -0.1, "yy": 3.25, "xy": -0.13}, "the_crystal's_own_GPa": {"xx": 9.44, "yy": 8.46, "xy": 0.01}}, "r²SCAN+rVV10_polarisation": {"the_crystal's_bound_charge_by_formal_charges": "0.72 e on each face of the cell (29 μC/cm²), positive on the bottom", "opposite_charge_of_the_moved_ions_e": 1, "cations'_mean_shift_against_the_anions_along_x_y_and_the_normal_A": {"in_the_crystal": [0.0, 0.192, -0.159], "in_the_film's_middle": [-0.004, 0.201, -0.197]}, "about_that_shift": "The film's is the crystal's, plus the mean change in each middle cation's offset from the centre of the 8 anions that are its nearest in the unstrained crystal.", "that_shift_in_the_middle_along_the_crystal's_as_percent_of_it": 113}, "levels_eV": {"the_top's_vacuum_over_the_bottom's": {"r²SCAN+rVV10": -1.67, "r²SCAN": -1.7, "PBEsol": -1.51, "LDA": -1.48}, "about_the_edges": "Against the vacuum beside each face. The film's own edges are its last filled and first empty levels, wherever in the film they lie. The crystal's edges are those of the bulk, placed by the mean potential at the middle layers' cations, so they leave out surface states and confinement.", "the_film's_own_edges": {"r²SCAN+rVV10": {"top": {"ionisation_energy": 5.31, "electron_affinity": 1.83}, "bottom": {"ionisation_energy": 6.99, "electron_affinity": 3.51}, "gap": 3.48}, "one-shot HSE06": {"top": {"ionisation_energy": 6.06, "electron_affinity": 1.4}, "bottom": {"ionisation_energy": 7.74, "electron_affinity": 3.08}, "gap": 4.66}}, "the_crystal's_edges": {"r²SCAN+rVV10": {"top": {"ionisation_energy": 5.72, "electron_affinity": 1.36}, "bottom": {"ionisation_energy": 7.4, "electron_affinity": 3.04}, "gap": 4.36}, "one-shot HSE06": {"top": {"ionisation_energy": 6.46, "electron_affinity": 0.88}, "bottom": {"ionisation_energy": 8.14, "electron_affinity": 2.56}, "gap": 5.58}}}, "r²SCAN+rVV10_structure": {"about": "Coordinations are Hoppe's effective ones, with their weighted bond lengths. An anion's charge is Bader's, with its hydrogens'. A face's anions are those down to 1.2 Å under its outer layer of cations.", "space_group_within_0.05_A": "P1", "its_cut_leaves_two_like_faces": false, "the_crystal": {"coordination": 6.4, "bond_A": 2.154, "bader_charge_e": 2.68, "anions": ["4 O on 3 cations at 2.13 Å, -1.33 e", "4 O on 4 cations at 2.23 Å, -1.35 e"]}, "layers_of_cations_from_the_top": {"coordination": [5.1, 6.4, 6.3, 6.3, 6.4, 6.6, 6.4, 5.5], "bond_A": [2.102, 2.164, 2.15, 2.151, 2.156, 2.163, 2.166, 2.102], "bader_charge_e": [2.62, 2.69, 2.67, 2.68, 2.67, 2.67, 2.66, 2.63]}, "spacings_between_them_A": [1.512, 1.892, 1.671, 1.836, 1.671, 1.977, 1.325], "their_changes_from_the_crystal's_percent": [-13.8, 7.8, -4.7, 4.6, -4.8, 12.7, -24.5], "each_face's_anions_and_any_foreign_ones_inside": {"top": ["1 O on 2 cations at 2.08 Å, -1.32 e", "3 O on 3 cations at 2.15 Å, -1.32 e", "1 OH on 2 cations at 2.24 Å, -0.72 e"], "bottom": ["1 O on 2 cations at 2.00 Å, -1.25 e", "3 O on 3 cations at 2.14 Å, -1.30 e", "1 OH on 1 cation at 1.94 Å, -0.63 e"]}, "cell_A": [[5.431, 0.0, 0.0], [0.0, 7.39, 0.0], [0.0, 0.0, 29.6]], "fractional_positions": {"H": "0.9682 0.8935 0.7627; 0.0885 0.8600 0.2373", "O": "0.3906 0.9639 0.7530; 0.2650 0.4859 0.7398; 0.8599 0.8607 0.7383; 0.7207 0.4485 0.7309; 0.1199 0.2023 0.6944; 0.2065 0.7344 0.6793; 0.6334 0.1372 0.6787; 0.7048 0.7140 0.6705; 0.3547 0.4544 0.6351; 0.8514 0.3941 0.6235; 0.2694 0.9899 0.6211; 0.7736 0.9598 0.6106; 0.1261 0.7078 0.5754; 0.6345 0.6421 0.5616; 0.2163 0.2426 0.5609; 0.7190 0.2153 0.5527; 0.3710 0.9554 0.5195; 0.8631 0.8964 0.5011; 0.2928 0.4935 0.5003; 0.7843 0.4680 0.4949; 0.1313 0.2055 0.4605; 0.6285 0.1361 0.4418; 0.2331 0.7544 0.4415; 0.7336 0.7140 0.4325; 0.8529 0.3817 0.3933; 0.3222 0.4664 0.3906; 0.2690 0.0101 0.3798; 0.7653 0.9676 0.3705; 0.1725 0.7264 0.3319; 0.6893 0.6151 0.3319; 0.2568 0.2544 0.3192; 0.7805 0.2380 0.3165; 0.0209 0.9505 0.2568", "Zr": "0.4392 0.2230 0.7299; 0.4957 0.7078 0.7281; 0.9969 0.4811 0.6847; 0.9616 0.9602 0.6711; 0.4496 0.7270 0.6153; 0.5182 0.2216 0.6127; 0.9653 0.4666 0.5580; 0.0304 0.9880 0.5570; 0.4661 0.2286 0.4973; 0.5351 0.7236 0.4937; 0.0415 0.5000 0.4445; 0.9671 0.9778 0.4336; 0.4762 0.7404 0.3750; 0.5352 0.2282 0.3695; 0.0105 0.4703 0.3351; 0.0358 0.0222 0.3199"}}, "notes_on_the_results": {"doubts": ["By formal charges, the crystal's polarisation and any moved ions leave over 11 μC/cm² on each face. So its energy and stress include those of the field and the changed polarisation throughout it, and aren't its faces' own.", "The bare film leaves this phase, so the energy of the change from it includes that, and is only rough. "]}, "run_times": ["a crystal's r²SCAN+rVV10 relaxation in VASP, with steps from PET-MAD, 11 runs (12 to 24 atoms): 274 to 1,537 s each on 16 vCPUs (AMD EPYC, Intel Xeon).", "a search of the faces with the learned potential PET-MAD, 5 runs (48 to 51 atoms): 259 to 546 s each on 16 vCPUs (AMD EPYC, Intel Xeon).", "a film's r²SCAN+rVV10 relaxation in VASP, with steps from PET-MAD, 12 runs (48 to 51 atoms): 368 to 2,532 s each on 16 vCPUs (AMD EPYC, Intel Xeon).", "relaxations with the learned potential PET-MAD, 4 runs (48 to 51 atoms): 46 to 103 s each on 8 vCPUs (AMD EPYC, Intel Xeon).", "a film's single points in VASP, in r²SCAN+rVV10, r²SCAN, PBEsol and the LDA, with Bader's charges by critic2, 2 runs (48 to 51 atoms): 760 to 854 s each on 16 vCPUs (Intel Xeon).", "a film's one-shot HSE06 single point in VASP, after one in r²SCAN+rVV10, 2 runs (48 to 51 atoms): 767 to 795 s each on 16 vCPUs (AMD EPYC).", "a crystal's single points in VASP, in r²SCAN+rVV10, r²SCAN, PBEsol and the LDA, with Bader's charges by critic2, 2 runs (12 atoms): 174 to 185 s each on 8 vCPUs (AMD EPYC).", "a crystal's one-shot HSE06 single point in VASP, after one in r²SCAN+rVV10, 4 runs (12 atoms): 171 to 197 s each on 8 vCPUs (AMD EPYC, Intel Xeon).", "a crystal's single points in VASP, in r²SCAN+rVV10, r²SCAN, PBEsol and the LDA, with Bader's charges by critic2, 2 runs (12 atoms): 179 to 240 s each on 16 vCPUs (AMD EPYC).", "a film's HSE06 single point in VASP, after one in r²SCAN+rVV10 (48 atoms): 4,098 s on 32 vCPUs (AMD EPYC).", "a crystal's HSE06 single point in VASP, after one in r²SCAN+rVV10 (12 atoms): 728 s on 32 vCPUs (Intel Xeon).", "a crystal's r²SCAN+rVV10 relaxation in VASP, with steps from PET-MAD, 2 runs (12 atoms): 330 to 446 s each on 8 vCPUs (Intel Xeon).", "a molecule's r²SCAN+rVV10 relaxation in VASP, and its single points in the other functionals (3 atoms): 457 s on 16 vCPUs (AMD EPYC)."]}